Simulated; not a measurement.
{"formula": "BaTi4O9", "space_group": "Pmmn", "property": "relaxed structure and ground state", "method": {"name": "revPBE", "program": "dft", "in_general": "The crystal is relaxed with density functional theory in a plane-wave PAW code, using revPBE, a GGA functional, with spin. DFT starts from a learned potential's guess (PET-MAD or PET-OMat) where that lies near the starting structure, and from the starting structure too where the guess goes far. A few collinear magnetic orders are tried wherever a moment survives, and the relaxation keeps the starting symmetry unless such an order lowers it. All this is at 0 K, for perfectly ordered crystals, without zero-point energy, spin–orbit coupling, a Hubbard U or long-range dispersion forces."}, "structure": {"origin_choice": 2, "cell": {"a": 3.827, "b": 14.775, "c": 6.456}, "sites": [["Ba", "2a", 0.25, 0.25, 0.2212], ["Ti", "4e", 0.25, 0.5389, 0.6972], ["Ti", "4e", 0.25, 0.628, 0.2486], ["O", "2b", 0.25, 0.75, 0.1685], ["O", "4e", 0.25, 0.0111, 0.3446], ["O", "4e", 0.25, 0.0983, 0.7607], ["O", "4e", 0.25, 0.5982, 0.934], ["O", "4e", 0.25, 0.6503, 0.5402]], "relaxed_in": "revPBE", "starting_structure": "a calculated one from the Materials Project", "before_relaxation": {"space_group": "Pmmn", "origin_choice": 2, "cell": {"a": 3.797, "b": 14.599, "c": 6.331}, "sites": [["Ba", "2a", 0.25, 0.25, 0.2123], ["Ti", "4e", 0.25, 0.5378, 0.6934], ["Ti", "4e", 0.25, 0.628, 0.2461], ["O", "2b", 0.25, 0.75, 0.1608], ["O", "4e", 0.25, 0.0104, 0.3493], ["O", "4e", 0.25, 0.0991, 0.7593], ["O", "4e", 0.25, 0.5957, 0.9381], ["O", "4e", 0.25, 0.6509, 0.5425]]}}, "values": {"volume_Å3_per_atom": 13.04, "density_g_per_cm3": 4.3, "formation_energy_eV_per_atom": -2.927, "band_gap_eV": 2.77, "least_direct_gap_eV": 2.99, "magnetic_order": "none"}, "notes_on_the_results": {"notes": ["Relaxed BaTi₄O₉: space group Pmmn, 28 atoms in the primitive cell, 13.04 Å³ per atom, 4.30 g/cm³", "Neighbours: Ba has 10 O (4 at 2.86, 4 at 3.11 and 2 at 3.16 Å) [4 more O at 3.62 to 3.72 Å]. Ti1 has 6 O (5 at 1.76 to 2.07 and 1 at 2.39 Å) [TiO₆ octahedron, uneven bonds, angles 76 to 108°]. Ti2 has 6 O at 1.87 to 2.15 Å [TiO₆ octahedron, uneven bonds, angles 78 to 102°]. O1 has 2 Ti at 1.87 Å (148° apart) and 2 Ba at 3.16 Å. O2 has 4 Ti (2 at 1.98, 1 at 2.15 and 1 at 2.39 Å). O3 has 3 Ti (2 at 1.96 and 1 at 2.07 Å). O4 has 2 Ti at 1.76 and 2.08 Å (162° apart) and 2 Ba at 3.11 Å. O5 has 2 Ti at 1.91 and 1.93 Å (112° apart) and 2 Ba at 2.86 Å. The shortest Ti–Ti distance is 3.14 Å, Ba–Ti 3.70 Å and Ba–Ba 3.83 Å.", "Formation energy: −2.927 eV per atom, from bcc Ba (space group Im-3m), hcp Ti (space group P6_3/mmc) and O₂ molecules.", "Magnetism: no moments survive from a start with parallel spins.", "Band gap (revPBE): 2.77 eV, indirect, from the zone-boundary point k = (0.5, 0.5, 0.5) to Γ. The least direct gap is 2.99 eV, at Γ. Here k is in the reciprocal axes of the conventional cell."]}, "run_times": {"this_calculation": ["revPBE single point, 2 runs (28 atoms): 15 s (24 k-points, spin-polarised) and 25 s (112 k-points) on 4 vCPUs (AMD EPYC).", "revPBE relaxation (28 atoms, 24 k-points, 9 steps): 24 s on 4 vCPUs (AMD EPYC).", "revPBE single point with band energies (28 atoms, 24 k-points, bands at 57 k-points): 19 s on 16 vCPUs (AMD EPYC).", "revPBE single point with band energies (28 atoms, 24 k-points, bands at 22 k-points): 13 s on 4 vCPUs (AMD EPYC).", "Together these used 10 vCPU-minutes."]}}